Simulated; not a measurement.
{"formula": "Bi3O2(AsO4)2", "space_group": "P-1", "property": "refractive index and optical absorption", "method": {"name": "r²SCAN by independent particles, moved to HSE06's gap, without excitons, local fields, phonons or spin–orbit coupling", "program": "dft", "known_error": "We have no test on magnets, and in our tests on 54 other crystals with direct gaps over 1.2 eV, it missed the refractive index measured below the gap by 3% on average."}, "notes": ["Spin–orbit coupling, which is left out, narrows the band gap by an estimated 0.05 eV, and may move the onsets by as much.", "The onsets share the error of HSE06's gap. We have no test on such magnets, and in our tests on 44 magnetic insulators of 3d metals HSE06 missed the measured gap by 0.7 eV on average.", "The remaining notes are on the crystal's structure and ground state.", "Where the moments lie on non-metals, the gap in r²SCAN can be far narrower than a hybrid functional's.", "r²SCAN can choose the wrong magnetic order, or give one to a crystal that really has none."], "caution": "Some of these results are doubtful; see the notes after them.", "structure": {"cell": {"a": 7.031, "b": 7.247, "c": 9.486, "alpha": 110.26, "beta": 107.13, "gamma": 91.92}, "sites": [["Bi", "2i", 0.1989, 0.3307, 0.4255], ["Bi", "2i", 0.2225, 0.0848, 0.9689], ["Bi", "2i", 0.2725, 0.7496, 0.2], ["As", "2i", 0.2297, 0.4823, 0.8057], ["As", "2i", 0.3089, 0.8718, 0.5924], ["O", "2i", 0.0494, 0.4729, 0.6356], ["O", "2i", 0.1018, 0.9761, 0.1313], ["O", "2i", 0.1167, 0.8788, 0.6648], ["O", "2i", 0.1282, 0.3491, 0.8888], ["O", "2i", 0.1804, 0.3166, 0.1785], ["O", "2i", 0.2697, 0.9652, 0.4473], ["O", "2i", 0.3135, 0.7128, 0.9479], ["O", "2i", 0.3787, 0.6462, 0.5186], ["O", "2i", 0.4093, 0.3821, 0.7344], ["O", "2i", 0.5034, 0.0059, 0.7593]], "relaxed_in": "r²SCAN", "starting_structure": "a calculated one from the Materials Project"}, "values": {"refractive_index_at_long_wavelengths": 2.14, "electronic_permittivity": 4.59, "refractive_index_at_589_nm": 2.35, "refractive_index_at_589_nm_by_polarisation": {"nearly perpendicular to the bc plane": 2.15, "at 8° from c": 2.33, "nearly perpendicular to the ac plane": 2.55}, "birefringence_at_long_wavelengths": 0.178, "birefringence_at_589_nm": 0.404, "abbe_number": null, "onset_of_direct_absorption_at_1_per_μm_eV": 2.2, "onset_above_band_gap_eV": 0.0, "onset_of_direct_absorption_at_10_per_μm_eV": 2.59, "direct_absorption_at_589_nm_per_μm": 0, "efficiency_of_an_ideal_solar_cell_0.5_μm_thick_by_direct_absorption_percent": 18.2}, "ground_state": {"method": "r²SCAN", "program": "dft", "energy_above_hull_meV_per_atom": 61, "magnetic_order": "antiferromagnetic"}, "notes_on_the_results": {"notes": ["Every transition is moved up by 1.13 eV, which makes the least direct gap 2.20 eV, as in HSE06. That is also its band gap.", "The transition across r²SCAN's least direct gap is weak: its Kane energy 2|p|²/m is 0.08 eV, as a mean over polarisations. No transition at that point up to 3.0 eV higher has a mean Kane energy of 1 eV.", "Some polarisation reaches 1 per μm at 2.20 eV, and at 2.42 eV all of them do, a spread of 0.22 eV. The first polarisation lies at 48° from c and the last at 30° from c, 73° apart.", "Up to 9 eV, the mean ε₂, smoothed by 0.1 eV, has peaks of 2.0 at 2.8 eV and 6.7 at 7.3 eV.", "The mean index rises by 0.2100 from 656 to 486 nm, for an Abbe number of 6.4, which doesn't count, since the crystal absorbs at or near those wavelengths.", "Sunlight (AM1.5G) offers 10.6 mA/cm² above the band gap of 2.20 eV, of which a film 500 nm thick on a mirror, with no reflection at its front, absorbs 10.4. With only the radiative loss of a perfect absorber with that gap, a film's efficiency would be 18.2%. That is as uncertain as the absorption near the edge.", "The shift exceeds the gap that it corrects, so the strength of the absorption near the edge is uncertain. Where that absorption is strong, the index is uncertain too, even at long wavelengths. In a magnet one shift for all transitions is crude, and those within an ion's own shell, which colour many such crystals, are missing. Local fields, which are strong in a molecule or a molecular ion, would lower the index most along its bonds, and can halve the birefringence. If p, d or f levels of Bi form a band edge, spin–orbit coupling mixes them, which can brighten a weak or forbidden transition, though not one that parity forbids, and can shrink the spread between polarisations."]}, "run_times": {"this_property": ["HSE06 single point with band energies (60 atoms, 6 k-points, bands at 7 k-points, spin-polarised): 1.8 min on 32 vCPUs (AMD EPYC).", "r²SCAN single point with independent-particle optics (60 atoms, 56 k-points, 451 bands, k·p interpolation between the k-points, spin-polarised): 6.0 min on 16 vCPUs (AMD EPYC).", "r²SCAN single point with independent-particle optics (60 atoms, 56 k-points, 1 k-point for the optics, 77 empty bands, spin-polarised): 3.9 min on 16 vCPUs (AMD EPYC).", "Together these used 3.6 vCPU-hours."]}}